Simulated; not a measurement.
{"subject": "Diffusion of one Cu adatom on Ru(0001)", "series": ["Adatoms on Ru(0001), in which the adatom changes", "Cu adatoms on metals' close-packed faces, in which the substrate's metal changes"], "substrate": "The cell has Ru₆₄ and one adatom, in 10.79 × 10.79 Å at 60°, and is 21.9 Å high. It was cut from the hcp crystal (a = 2.697 Å in r²SCAN+rVV10, and r²SCAN+rVV10's c/a of 1.577), with close-packed rows along x, and its lowest 32 atoms are held. The clean slab was relaxed in each semilocal method, also from one random shake, which found nothing lower by over 0.02 eV. No other reconstruction was tried, whatever the real face does.", "method": {"r²SCAN+rVV10": "Plane-wave PAW in the DFT code, with a cutoff of 450 eV (the middle of a smooth one), 3 × 3 k-points centred on Γ, Gaussian smearing of 0.15 eV extrapolated to zero, and a dipole correction. Sites and saddles were run without spin, unless a test of each found a lower magnetic state. Each site and saddle is converged to 0.03 eV/Å on DFT's own forces, and each saddle's DFT curvature along its path is negative or nearly zero, unless a doubt says otherwise. Forces had an SCF tolerance of 1e-6 eV an atom, which is looser than the default. Each energy had the default, and the program's search for lower electronic states.", "PBEsol": "Converged in the same way at its own lattice constant (-0.2%), with a cutoff of 420 eV. Its points began at r²SCAN+rVV10's, and it had no search of its own for other sites or paths.", "RPBE": "Converged in the same way at its own lattice constant (+1.4%), with a cutoff of 420 eV. Its points began at r²SCAN+rVV10's, and it had no search of its own for other sites or paths.", "search": "The learned potential PET-MAD-S v1.6.0, corrected to this case's 12 r²SCAN+rVV10 points, proposed the structures. From 6 unlike places it found 2 sites and traced 2 paths between sites, and 4 exchanges with one surface atom, of which DFT followed the lowest if it came within about 0.6 eV of the hops. Every energy here is DFT's, but which sites a saddle joins, and the stability of each point in other directions, rest on that corrected potential. An exchange that DFT didn't follow can still end far below the adatom's lowest site.", "left_out": "The energies have no zero-point or thermal part, and no spin–orbit coupling. The cell is neutral, and the surface has no defects but those named."}, "known_errors": ["Against 87 measured barriers on flat faces, mostly of metals, r²SCAN+rVV10's median error is 26% (0.08 eV), more often too high than too low, which misses our mark of 20%. Between cases that share an adatom or a substrate and differ by over 0.1 eV, it has the right order in 169 of 186 pairs, with a mean error of 47% of the mean difference. The measurements have errors too, and those of different laboratories sometimes differ severalfold. On the 67 that all three have, the median errors are 25% in r²SCAN+rVV10, 26% in PBEsol and 19% in RPBE.", "Against 26 measured adsorption energies of metal atoms, nearly all on metals, r²SCAN+rVV10's median error is 26% (0.53 eV; always guessing the measured median gives 15%), and it binds too strongly in 21. That misses our mark of 10%.", "A harder search from other starts, begun on another potential, was made for 24 random cases of this sort. It changed none of 31 barriers by over 0.03 eV, and 2 more had a value in only one of the searches. Rearranged structures are only met by chance, and it met one over 0.1 eV below the usual search's lowest in 1 of those cases. In one its lowest site was 1.6 eV (20%) higher.", "In 15 random cases on flat metals, two more layers with a finer k-mesh and more vacuum changed barriers by a mean of 0.01 eV (2% of their mean size) and at most 0.03 eV, and adsorption energies by a mean of 0.04 eV (1% or less of their mean size) and at most 0.14 eV. In 1 case the larger cell gave no barrier. In one more the two cells' lowest sites were unlike structures, 2.8 eV apart.", "In 11 random cases on flat metals, a wider cell changed barriers by a mean of 0.01 eV (3% of their mean size) and at most 0.07 eV, and adsorption energies by a mean of 0.04 eV (1% of their mean size) and at most 0.11 eV. In one more the two cells' lowest sites were unlike structures, 1.1 eV apart."], "meanings": "An adsorption energy is from the clean slab and the free atom, and is negative where the atom binds. A barrier for hopping is the highest saddle on the lowest route that was found from the adatom's lowest site to a copy of it, less that site's energy. A structure counts as rearranged, and not as a site, if an atom of the slab has left its place, or if the adatom lies over 2 Å below where it would touch the slab from above (by covalent radii).", "doubts": ["Some of these results are doubtful; see the notes after them."], "energies_eV": {"barrier for hopping, in the easiest direction": {"r²SCAN+rVV10": 0.125, "PBEsol": 0.128, "RPBE": 0.101}, "adsorption energy": {"r²SCAN+rVV10": -3.644, "PBEsol": -3.622, "RPBE": -2.788}}, "agreement_between_methods": ["The barrier for hopping spans 0.027 eV among these 3 methods, or 23% of their mean size.", "The adsorption energy spans 0.856 eV among these 3 methods, or 26% of their mean size.", "They agree on the sign of each energy that more than one of them gives."], "rates_per_second": {"about": "At 25, 100, 250 and 400 °C, for crossing one copy of that saddle from the site that its barrier counts from, by transition-state theory with no tunnelling or recrossing. Every method takes r²SCAN+rVV10's prefactors, which treat the adatom alone, on a held slab, as a quantum harmonic oscillator. The prefactors haven't been checked against measurements, and an error of 0.1 eV in a barrier changes a rate 49-fold at 25 °C and 5.6-fold at 400 °C.", "hopping, in the easiest direction": {"prefactor": "2.0e12, 2.0e12, 2.0e12, 2.0e12 (from vibrations of 2.6, 2.6 and 5.7 THz at the site, and 3.2 and 5.9 THz across the saddle)", "note": "The barrier is under 3 kT from 250 °C in r²SCAN+rVV10, PBEsol and RPBE. The motion is then no longer by separate hops, and the rate is only a scale.", "r²SCAN+rVV10": "1.5e10, 4.1e10, 1.2e11, 2.3e11", "PBEsol": "1.4e10, 3.7e10, 1.2e11, 2.2e11", "RPBE": "3.9e10, 8.7e10, 2.1e11, 3.5e11", "fastest_over_slowest": "2.9, 2.3, 1.8, 1.6"}}, "routes_in_r²SCAN+rVV10": {"barrier for hopping, in the easiest direction": "Routes of this height span the whole plane. On the corrected potential one of them has 2 moves, of 1.6 and 1.6 Å, and advances by (2.7, 0.0) Å."}, "sites_and_saddles_in_r²SCAN+rVV10": {"lowest site": {"place": "an hcp hollow (above an atom of the second layer)", "nearest_neighbours_A": "3 Ru at 2.50", "height_over_the_clean_slab's_outermost_atom_A": 1.92, "most_displaced_atom_of_the_slab": "Ru, by 0.05 Å", "adatom's_Bader_charge_e": 0.07, "adatom's_Hirshfeld_moment_muB": 0.0, "change_in_the_work_function_eV": -0.33, "atoms_around_the_adatom_A": "Cu 0.00 0.00 0.00; Ru 0.00 1.60 -1.91; Ru 1.39 -0.80 -1.91; Ru -1.39 -0.80 -1.91; Ru 2.70 1.56 -1.92; Ru 0.00 -3.11 -1.92; Ru -2.70 1.56 -1.92; Ru 0.00 0.00 -3.97"}, "saddle of the hop": {"energy_over_the_lowest_site_eV": 0.125, "place": "a bridge", "nearest_neighbours_A": "2 Ru at 2.43", "height_over_the_clean_slab's_outermost_atom_A": 1.97, "most_displaced_atom_of_the_slab": "Ru, by 0.06 Å", "adatom's_Bader_charge_e": 0.08, "adatom's_Hirshfeld_moment_muB": 0.0, "change_in_the_work_function_eV": -0.36, "adatom's_rough_share_of_the_motion_along_the_path": 0.98, "atoms_around_the_adatom_A": "Cu 0.00 0.00 0.00; Ru -0.65 -1.24 -1.99; Ru 0.75 1.19 -1.99; Ru -1.95 1.13 -1.95; Ru 2.06 -1.19 -1.95; Ru -0.62 3.47 -1.97; Ru -3.32 -1.20 -1.97; Ru 3.43 1.14 -1.97; Ru 0.73 -3.54 -1.97; Ru 0.73 -0.42 -4.03"}, "other site 1": {"energy_over_the_lowest_site_eV": 0.047, "place": "an fcc hollow (above no atom of the second layer)", "nearest_neighbours_A": "3 Ru at 2.51", "height_over_the_clean_slab's_outermost_atom_A": 1.96, "most_displaced_atom_of_the_slab": "Ru, by 0.03 Å", "adatom's_Bader_charge_e": 0.07, "adatom's_Hirshfeld_moment_muB": 0.0, "change_in_the_work_function_eV": -0.36, "atoms_around_the_adatom_A": "Cu 0.00 0.00 0.00; Ru -1.37 0.79 -1.95; Ru 1.37 0.79 -1.95; Ru 0.00 -1.59 -1.95; Ru 0.00 3.11 -1.95; Ru 2.69 -1.55 -1.95; Ru -2.69 -1.55 -1.95"}}, "clean_surface": {"work_function_eV": {"r²SCAN+rVV10": 5.15, "PBEsol": 5.18, "RPBE": 4.85}, "top_layer's_d_band_centre_from_the_Fermi_level_eV": {"r²SCAN+rVV10": {"Ru": -1.57}}}, "free_atom": {"moment_muB": {"r²SCAN+rVV10": 1.0, "PBEsol": 1.0, "RPBE": 1.0}}, "notes_on_the_results": {"doubts": ["For the saddle of the hop and other site 1, the program warned in r²SCAN+rVV10 that it couldn't rule out a lower magnetic state."]}, "run_times": ["r²SCAN+rVV10 relaxation of a bulk metal in the DFT code (2 atoms): 12 s on 8 vCPUs (AMD EPYC).", "r²SCAN+rVV10 relaxation of a clean slab (64 atoms): 898 s on 16 vCPUs (AMD EPYC).", "search for sites and paths on the learned potential PET-MAD-S v1.6.0 (65 atoms): 151 s on 8 vCPUs (AMD EPYC).", "r²SCAN+rVV10 single points that steer the search in the DFT code, 2 runs (65 atoms): 29 to 133 s each on 16 vCPUs (AMD EPYC).", "search for sites and paths on the learned potential PET-MAD-S v1.6.0, corrected to the DFT points so far, 5 runs (65 atoms): 67 to 325 s each on 8 vCPUs (AMD EPYC).", "r²SCAN+rVV10 points that settle a minimum, and its search for lower states, in the DFT code, 2 runs (65 atoms): 855 to 951 s each on 16 vCPUs (AMD EPYC).", "r²SCAN+rVV10 points that settle a saddle, and its search for lower states, in the DFT code (65 atoms): 925 s on 16 vCPUs (AMD EPYC).", "r²SCAN+rVV10 single point of a clean slab, with the search for lower states, in the DFT code (64 atoms): 752 s on 16 vCPUs (AMD EPYC).", "r²SCAN+rVV10 states of a free atom in the DFT code (1 atoms): 31 s on 8 vCPUs (AMD EPYC).", "r²SCAN+rVV10 single points for the adatom's vibrations in the DFT code, 2 runs (65 atoms): 171 to 173 s each on 16 vCPUs (AMD EPYC).", "PBEsol relaxation of a bulk metal in the DFT code (2 atoms): 8 s on 8 vCPUs (AMD EPYC).", "PBEsol relaxation of a clean slab, 2 runs (64 atoms): 13 to 207 s each on 16 vCPUs (AMD EPYC).", "PBEsol single point of a clean slab, with the search for lower states, in the DFT code (64 atoms): 151 s on 16 vCPUs (AMD EPYC).", "PBEsol states of a free atom in the DFT code (1 atoms): 11 s on 8 vCPUs (AMD EPYC).", "PBEsol points that settle a minimum, and its search for lower states, in the DFT code, 2 runs (65 atoms): 206 to 247 s each on 16 vCPUs (AMD EPYC).", "PBEsol points that settle a saddle, and its search for lower states, in the DFT code (65 atoms): 227 s on 16 vCPUs (AMD EPYC).", "RPBE relaxation of a bulk metal in the DFT code (2 atoms): 8 s on 8 vCPUs (AMD EPYC).", "RPBE relaxation of a clean slab, 2 runs (64 atoms): 14 to 187 s each on 16 vCPUs (AMD EPYC).", "RPBE single point of a clean slab, with the search for lower states, in the DFT code (64 atoms): 196 s on 16 vCPUs (AMD EPYC).", "RPBE states of a free atom in the DFT code (1 atoms): 11 s on 8 vCPUs (AMD EPYC).", "RPBE points that settle a minimum, and its search for lower states, in the DFT code, 2 runs (65 atoms): 186 to 189 s each on 16 vCPUs (AMD EPYC).", "RPBE points that settle a saddle, and its search for lower states, in the DFT code (65 atoms): 206 s on 16 vCPUs (AMD EPYC)."]}